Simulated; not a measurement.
{"formula": "Cu3AsS3", "space_group": "C2/c", "property": "band gap", "method": {"name": "HSE06, without phonons or spin–orbit coupling, but for the values that name the coupling", "program": "dft", "known_error": "In our tests on 80 compounds of Cu or Ag, HSE06 missed the measured gap by 0.35 eV on average, and was usually too narrow."}, "notes": ["HSE06's band edges were sought on its k-mesh, at points where the ground state's bands lie at or near their edges, and where its own levels pointed to a narrower gap. So a place that symmetry doesn't fix is usually taken from those bands, and is only rough.", "Coordinates of k are in the reciprocal axes of the conventional cell."], "caution": "The crystal's structure or ground state is in some doubt; see the notes after the results.", "values": {"band_gap_eV": 1.81, "gap_type": "indirect", "valence_top_at": "near k = (0.09, 0, −0.35)", "conduction_bottom_at": "near k = (0, 0.62, 0)", "least_direct_gap_eV": 2.11, "least_direct_gap_at": "near k = (0.2, 0, −0.41)", "band_gap_with_spin_orbit_eV": 1.8}, "measured": ["Measured on Cu3AsS3 (I-43m): band gap 1.0 eV (approximate)."], "structure": {"cell": {"a": 11.454, "b": 6.067, "c": 15.044, "beta": 108.65}, "sites": [["Cu", "8f", 0.0656, 0.1027, 0.4391], ["Cu", "8f", 0.1114, 0.0098, 0.7031], ["Cu", "8f", 0.1354, 0.4986, 0.8889], ["As", "8f", 0.1673, 0.4677, 0.067], ["S", "8f", 0.0604, 0.3551, 0.1641], ["S", "8f", 0.1367, 0.1338, 0.8476], ["S", "8f", 0.1761, 0.1528, 0.5902]], "relaxed_in": "r²SCAN", "starting_structure": "a guess, made by putting other elements into another crystal's structure, and relaxing or resizing it with learned potentials"}, "ground_state": {"method": "r²SCAN", "program": "dft", "energy_above_hull_meV_per_atom": 57, "band_gap_eV": 1.04, "magnetic_order": "none"}, "notes_on_the_results": {"notes": ["The gap with spin–orbit coupling is HSE06's, less the 0.01 eV that the coupling takes from the gap in r²SCAN on this structure.", "The remaining notes are on the crystal's structure and ground state.", "Another structure of this formula, one from the Materials Project in space group I-43m, lies 6 meV per atom below the crystal."]}, "run_times": {"this_property": ["HSE06 single point with band energies (28 atoms, 50 k-points, bands at 8 k-points): 99 s on 32 vCPUs (Intel Xeon).", "r²SCAN+SOC single point with band energies (28 atoms, 24 k-points, with a search for the band edges over many further k-points): 42 s on 16 vCPUs (Intel Xeon).", "Together these used 64 vCPU-minutes.", "Of these, the runs added for a study of the band edges with spin–orbit coupling (methods run: r²SCAN+SOC) used 11 vCPU-minutes.", "A calculation may also rest on runs that weren't added for it."]}}